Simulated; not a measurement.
{"formula": "Mn3SnN", "space_group": "Pm-3m", "property": "Mössbauer parameters", "of": {"nucleus": "119Sn"}, "method": {"name": "r²SCAN", "program": "dft", "known_error": "In our tests its isomer shifts missed 27 measured ones by 0.12 mm/s on average, and its splittings were typically a quarter off, and too large for tin(II)."}, "notes": ["The parameters are for atoms at rest. Velocities are for the γ ray of 23.87 keV. The splitting has the sign of eQVzz, for the excited level's tabulated quadrupole moment Q of −132 mb (Stone, IAEA, INDC(NDS)-0833, 2021).", "The hyperfine field rests on the calculated magnetic order, leaves out its orbital and dipolar parts, and isn't given as a value. At Sb in Pd₂MnSb it was 15% too large (Phys. Rev. C 13, OSTI 7362589).", "The isomer shift is against CaSnO₃ or SnO₂, from the density at the nucleus by a straight line that is fitted to the measured shifts of 27 sites. How well it ranks similar crystals hasn't been tested.", "Spin–orbit coupling is left out, which can move the gradients at and beside Sn. In our tests it moved some heavy elements' by next to nothing, and Bi's in Bi₂Se₃ by over half.", "The gradients are those of the magnetic state, whose order, uneven filling of the orbitals or slight distortion can give a site a gradient or an asymmetry that the structure's symmetry forbids.", "The remaining notes are on the crystal's structure and ground state.", "A non-collinear magnetic order, of which none was calculated, may be lower.", "r²SCAN can give a metal moments that are too large, or that the real one lacks, and can choose the wrong order.", "r²SCAN's large moments on Mn made several metals' volumes over 5% too large in our tests."], "caution": "The crystal's structure or ground state is in some doubt; see the notes after the results.", "values": {"sites": {"Sn": {"isomer_shift_mm_per_s": 1.76, "quadrupole_splitting_mm_per_s": -0.39, "Vzz_1e21_V_per_m2": 4.65, "asymmetry": 0, "Vzz_axis": "along ⟨111⟩", "contact_hyperfine_field_T": null}}}, "structure": {"cell": {"a": 4.087}, "sites": [["Mn", "3c", 0, 0.5, 0.5], ["Sn", "1a", 0, 0, 0], ["N", "1b", 0.5, 0.5, 0.5]], "relaxed_in": "r²SCAN", "starting_structure": "a calculated one from the Materials Project"}, "ground_state": {"method": "r²SCAN", "program": "dft", "energy_above_hull_meV_per_atom": 0, "magnetic_order": "antiferromagnetic", "kind_of_order_is_decided_in_this_method": false}, "notes_on_the_results": {"notes": ["At Sn the calculation gives a contact hyperfine field of size 14.8 T.", "By Löwdin's projections, Sn's valence shell holds 1.56 s and 3.42 p electrons, of which the p orbital along the axis of Vzz holds 1.12 electrons, and the two across it 1.15 each on average. These counts move charge from anions to cations, so they compare only between sites with like neighbours, and to about 0.03 electron. In our tests an imbalance of under 0.2 electron followed the gradient poorly. In a few test crystals an s electron was worth about +3.6 mm/s of shift, and a p electron −0.4.", "The structure's symmetry would allow no gradient at Sn, but the magnetic order, or a distortion too slight to be shown, breaks that symmetry.", "The remaining notes are on the crystal's structure and ground state.", "The magnetic order is undecided, since the lowest states are too close to rank with confidence.", "In its magnetic order, a distortion strains the crystal by up to 2.7%, which is averaged out in the structure that is given."]}, "run_times": {"this_property": ["r²SCAN single point with electric field gradients, 2 runs (10 atoms, spin-polarised): 30 s (11×11×11 k-mesh) and 2.2 min (15×15×15 k-mesh) on 16 vCPUs.", "r²SCAN single point (10 atoms, 9×9×9 k-mesh, spin-polarised): 19 s on 16 vCPUs (AMD EPYC).", "Together these used 49 vCPU-minutes."]}}